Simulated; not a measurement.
{"material": "amorphous SiO₂/largely crystalline HfO₂ with an oxide layer of 75% P and 25% Pr", "family": "dipole layers between amorphous silica and largely crystalline hafnia", "design": {"dopant": "P", "codopant": "Pr", "share": 25}, "added_cations_1e14_per_cm2": {"P": 5.44, "Pr": 1.81}, "method": "Learned potentials made this structure. NEP89 quenched the two films, and PET-MAD relaxed them, and then, with every mass set to 25 u, melted the middle of the stack at 5000 K, held it at 3200 K for 4.5 ps, cooled it to 1400 K in 9 ps and then to 100 K, and relaxed it. r²SCAN in our DFT code at 500 eV (PAW, Γ point, dipole correction) then relaxed it for up to 12 steps, towards 0.12 eV/Å. Atoms tagged 0 stayed where the potentials put them, and those tagged 2 moved as one body. The undoped stacks' and crystalline oxides' values were calculated beforehand in our DFT code, with the same PAW files. A threshold shift is the vacuum step of a blank, which is the same stack with a layer of HfO₂, less this stack's. The learned potential is poor for open 4f shells, so it melted La in place of Pr, and only the DFT relaxation tells the two apart. There Pr is trivalent, with its 4f electrons held in the core, so their levels are left out of the gap. In trials with P alone, no chain of bonds joined the silica to the hafnia in 3 of 16 cells. The shift of such a cell is that of two separate faces with the oxide between them, and not of a bonded gate stack.", "check_against_measurements": "This method missed its check: for six elements, differences between mean shifts were 0.32 V off, where 0.25 was allowed and predicting no change gives 0.44. That supports a large change's direction, and not its size. The other quantities are unchecked. No measured shift was compared for P. No measured shift was compared for Pr.", "limits": "There is no silicon channel, gate metal or fixed charge, and the layer was put at the interface by hand. The potentials have no explicit long-range electrostatics. PET-MAD's energies favour large dipoles more than r²SCAN's do, so it probably exaggerates differences between layers. The slab's free faces can set its gap. The melt's height is fixed by an assumed volume for each oxide, which the added thickness mostly repeats.", "note": "This is one small glass. Its step scatters from glass to glass by 0.6 to 1.2 V, depending on the layer, so only the mean of many is a prediction. A state's shares are as our DFT code divides it among the atoms, and another division would give other shares.", "caution": "Some of these results are doubtful; see the notes after them.", "zero_of_the_shifts": "The blank only adds HfO₂ to HfO₂, which should shift nothing, yet its vacuum step lies 0.26 ± 0.05 V from that of the stack with no layer, for an unknown cause. So the zero of these shifts is unsure by about that much, and those from the blank were mostly more negative than the measured ones.", "threshold_shift_of_all_cells_V": {"mean": -0.481, "standard_error": 0.098, "cells": 127, "mean_from_the_stack_with_no_layer": -0.208}, "r2SCAN": {"vacuum_step_hafnia_less_silica_eV": -0.507, "slab_gap_eV": 4.281, "highest_filled_state_shares": {"O": 0.95, "Si": 0.0, "Hf": 0.03, "P": 0.01, "Pr": 0.01}, "lowest_empty_state_shares": {"O": 0.38, "Si": 0.0, "Hf": 0.62, "P": 0.0, "Pr": 0.0}, "threshold_shift_V": -1.111, "largest_force_left_eV_per_angstrom": 0.113, "dopants": {"P": {"effective_coordination_number": 3.89, "oxygen_bond_angstrom": 1.538, "share_of_its_oxygens_on_Si": 0.09, "share_of_its_oxygens_on_Hf": 0.65}, "Pr": {"effective_coordination_number": 4.97, "oxygen_bond_angstrom": 2.372, "share_of_its_oxygens_on_Si": 0.0, "share_of_its_oxygens_on_Hf": 0.5}}, "Si_O_Si_bridges": 47, "oxygens_on_one_Si": 2, "O_O_bonds": 0}, "structure_from_the_learned_potentials": {"cell_angstrom": [10.5, 10.5, 30.0], "elements": "O O O O Si O Si O O O O O Si O O Si Si Si O Si Si O O O Si O Si O O Si O O O Si O O O O O Si Si O O Si O O O O O Si Si O O O O O O Si Si O Si O O O Si Si O O Si O O Si O O Hf Hf O O O O O O O O O Hf Hf O Hf O Hf Hf Hf Hf O O Hf O Hf O O O O O O O O Hf Hf O Hf Hf Hf O O O Hf O O O O O O Hf O Hf O O O O O O Hf Hf O O O Hf O O O O Hf Hf O O P O O P O O P O O O O O P O P O O O Pr O O O P Pr", "tags": "10110000110111101011100100001110110111110001000101110100000011100101001011211212112221121211122221221211121222221122222121121111121221211112221211111111111111111111111111", "positions_angstrom": [[4.011, 8.325, 9.995], [8.443, 6.073, 7.716], [6.258, 5.116, 12.352], [5.113, 10.071, 11.719], [9.724, 2.888, 8.198], [2.887, 0.908, 7.902], [4.263, 3.494, 6.87], [10.034, 6.24, 5.706], [0.81, 9.236, 10.049], [0.546, 10.286, 12.647], [4.219, 4.968, 6.203], [9.896, 6.522, 10.135], [3.596, 1.746, 9.14], [4.883, 5.874, 10.297], [0.812, 5.632, 12.374], [7.697, 0.242, 5.727], [1.425, 2.253, 11.318], [8.454, 5.959, 6.083], [3.017, 0.875, 17.173], [2.156, 5.219, 11.582], [4.915, 5.911, 11.929], [3.634, 6.554, 8.065], [2.22, 6.694, 5.9], [10.354, 1.864, 11.165], [1.938, 1.7, 6.816], [7.77, 4.581, 5.493], [6.352, 8.117, 5.987], [4.83, 7.526, 5.843], [7.709, 5.215, 10.072], [6.063, 0.36, 10.629], [8.313, 3.397, 11.761], [3.028, 2.708, 6.114], [8.916, 8.832, 8.904], [8.999, 5.58, 9.144], [8.655, 2.882, 7.01], [8.836, 2.086, 9.304], [4.852, 7.488, 12.368], [3.539, 5.186, 12.442], [2.492, 1.516, 10.345], [8.723, 2.07, 10.917], [7.491, 9.409, 8.37], [9.236, 10.458, 5.284], [0.541, 7.594, 7.801], [1.05, 9.09, 11.666], [6.641, 9.567, 5.255], [3.904, 3.24, 8.462], [10.012, 4.357, 8.832], [6.622, 9.717, 9.664], [6.643, 8.289, 7.57], [3.715, 6.774, 9.617], [7.71, 4.888, 11.671], [2.619, 8.946, 12.049], [7.672, 0.173, 7.362], [10.491, 7.992, 12.191], [0.144, 10.117, 7.569], [0.609, 8.67, 5.4], [5.844, 3.1, 6.699], [0.024, 8.908, 8.649], [0.727, 7.261, 6.201], [7.322, 1.73, 5.175], [10.098, 6.508, 11.751], [1.775, 3.776, 11.006], [2.34, 6.289, 10.364], [1.306, 0.767, 5.644], [0.179, 10.134, 5.938], [4.171, 8.749, 11.567], [0.671, 2.4, 7.616], [8.735, 5.929, 12.429], [3.73, 6.478, 6.467], [7.495, 7.1, 5.441], [5.04, 1.299, 9.761], [7.357, 3.101, 6.082], [2.509, 6.76, 17.616], [5.38, 6.924, 18.88], [7.458, 7.156, 24.397], [0.799, 3.521, 20.654], [7.399, 2.189, 20.29], [8.606, 1.906, 24.824], [7.451, 5.14, 20.269], [8.932, 3.657, 23.012], [10.352, 1.766, 21.088], [5.458, 8.961, 21.062], [3.355, 5.402, 24.822], [0.958, 3.653, 22.819], [0.919, 8.905, 24.777], [1.211, 10.395, 20.681], [8.942, 1.748, 19.077], [8.607, 8.904, 24.825], [6.099, 3.718, 20.708], [6.206, 3.658, 22.812], [1.009, 10.46, 17.063], [3.676, 2.665, 18.313], [9.031, 8.869, 18.989], [7.458, 3.656, 24.398], [3.361, 8.909, 24.821], [6.165, 8.907, 24.766], [4.797, 8.908, 23.291], [7.898, 10.416, 19.669], [10.049, 8.906, 23.302], [3.36, 1.906, 24.821], [2.667, 4.24, 17.525], [3.677, 3.656, 23.004], [4.966, 3.739, 19.152], [7.675, 2.518, 17.467], [2.332, 9.864, 18.768], [3.682, 7.156, 23.012], [8.191, 7.967, 15.238], [4.797, 1.908, 23.291], [7.461, 0.155, 24.398], [0.916, 1.907, 24.779], [10.049, 1.907, 23.304], [2.211, 3.654, 24.402], [6.103, 0.33, 20.633], [3.901, 7.216, 15.584], [8.93, 7.159, 23.006], [6.161, 5.407, 24.769], [2.211, 7.156, 24.402], [6.208, 7.154, 22.81], [0.96, 7.159, 22.818], [5.018, 5.438, 21.272], [3.681, 0.159, 23.005], [2.172, 2.387, 19.77], [10.104, 1.493, 17.134], [2.215, 0.156, 24.403], [8.06, 7.534, 20.046], [1.174, 7.239, 20.756], [5.028, 1.909, 21.265], [9.755, 3.612, 19.35], [2.338, 8.792, 21.022], [0.913, 5.41, 24.77], [10.446, 0.012, 19.03], [8.603, 5.409, 24.821], [4.794, 5.406, 23.293], [6.167, 7.007, 20.603], [6.165, 1.909, 24.765], [10.299, 8.978, 21.135], [10.492, 7.385, 19.178], [9.108, 5.699, 19.264], [8.406, 6.282, 17.569], [8.934, 0.156, 23.012], [0.959, 0.155, 22.822], [6.208, 0.155, 22.812], [8.916, 2.106, 15.567], [10.045, 5.409, 23.297], [4.535, 0.636, 19.103], [9.564, 3.887, 15.332], [2.495, 7.39, 16.068], [6.979, 2.597, 15.166], [7.571, 9.013, 17.418], [8.446, 9.164, 16.133], [1.732, 1.895, 12.915], [5.149, 2.411, 16.867], [3.711, 10.258, 18.096], [9.886, 9.057, 16.848], [2.018, 8.817, 16.298], [1.238, 0.521, 15.006], [9.858, 1.603, 13.793], [6.38, 4.606, 16.581], [0.711, 0.947, 13.664], [2.002, 5.454, 19.662], [6.464, 3.103, 16.534], [7.421, 1.089, 11.22], [1.464, 6.597, 15.307], [4.525, 9.215, 17.464], [9.719, 5.994, 15.634], [0.42, 5.298, 17.715], [8.33, 10.498, 15.461], [10.413, 5.457, 21.158], [1.878, 5.41, 18.102], [5.96, 7.012, 16.849]]}, "structure_after_r2SCAN": {"cell_angstrom": [10.5, 10.5, 30.0], "elements": "O O O O Si O Si O O O O O Si O O Si Si Si O Si Si O O O Si O Si O O Si O O O Si O O O O O Si Si O O Si O O O O O Si Si O O O O O O Si Si O Si O O O Si Si O O Si O O Si O O Hf Hf O O O O O O O O O Hf Hf O Hf O Hf Hf Hf Hf O O Hf O Hf O O O O O O O O Hf Hf O Hf Hf Hf O O O Hf O O O O O O Hf O Hf O O O O O O Hf Hf O O O Hf O O O O Hf Hf O O P O O P O O P O O O O O P O P O O O Pr O O O P Pr", "tags": "10110000110111101011100100001110110111110001000101110100000011100101001011211212112221121211122221221211121222221122222121121111121221211112221211111111111111111111111111", "positions_angstrom": [[4.073, 8.397, 9.96], [8.443, 6.073, 7.716], [6.302, 5.208, 12.362], [5.148, 10.139, 11.714], [9.724, 2.888, 8.198], [2.887, 0.908, 7.902], [4.263, 3.494, 6.87], [10.034, 6.24, 5.706], [0.838, 9.249, 10.013], [0.552, 10.395, 12.496], [4.219, 4.968, 6.203], [9.948, 6.548, 10.108], [3.614, 1.746, 9.131], [4.92, 5.933, 10.284], [0.835, 5.609, 12.316], [7.697, 0.242, 5.727], [1.46, 2.359, 11.242], [8.454, 5.959, 6.083], [2.982, 1.041, 16.942], [2.214, 5.278, 11.552], [4.954, 5.978, 11.917], [3.634, 6.554, 8.065], [2.22, 6.694, 5.9], [10.389, 2.018, 11.042], [1.938, 1.7, 6.816], [7.77, 4.581, 5.493], [6.352, 8.117, 5.987], [4.83, 7.526, 5.843], [7.733, 5.287, 10.079], [6.098, 0.414, 10.627], [8.337, 3.475, 11.749], [3.028, 2.708, 6.114], [8.917, 8.821, 8.892], [9.024, 5.602, 9.143], [8.655, 2.882, 7.01], [8.788, 2.112, 9.286], [4.896, 7.559, 12.326], [3.582, 5.251, 12.43], [2.52, 1.535, 10.336], [8.734, 2.147, 10.906], [7.491, 9.409, 8.37], [9.236, 10.458, 5.284], [0.541, 7.594, 7.801], [1.099, 9.143, 11.625], [6.641, 9.567, 5.255], [3.904, 3.24, 8.462], [10.012, 4.357, 8.832], [6.667, 9.758, 9.678], [6.643, 8.289, 7.57], [3.759, 6.844, 9.607], [7.75, 4.972, 11.68], [2.664, 9.028, 12.011], [7.672, 0.173, 7.362], [10.585, 8.018, 12.177], [0.144, 10.117, 7.569], [0.609, 8.67, 5.4], [5.844, 3.1, 6.699], [0.024, 8.908, 8.649], [0.727, 7.261, 6.201], [7.322, 1.73, 5.175], [10.159, 6.546, 11.723], [1.912, 3.85, 10.892], [2.387, 6.402, 10.382], [1.306, 0.767, 5.644], [0.179, 10.134, 5.938], [4.214, 8.822, 11.541], [0.671, 2.4, 7.616], [8.781, 6.024, 12.417], [3.73, 6.478, 6.467], [7.495, 7.1, 5.441], [5.066, 1.309, 9.721], [7.357, 3.101, 6.082], [2.465, 6.858, 17.367], [5.334, 7.139, 18.706], [7.486, 7.367, 24.201], [0.782, 3.722, 20.464], [7.329, 2.413, 20.008], [8.634, 2.117, 24.629], [7.404, 5.331, 20.059], [8.96, 3.868, 22.816], [10.325, 1.976, 20.91], [5.452, 9.176, 20.872], [3.384, 5.613, 24.626], [0.987, 3.864, 22.623], [0.948, 9.116, 24.582], [1.218, 10.63, 20.482], [8.912, 1.972, 18.868], [8.636, 9.115, 24.629], [6.036, 3.93, 20.501], [6.235, 3.869, 22.616], [0.948, 10.627, 16.91], [3.613, 2.827, 18.127], [9.009, 9.076, 18.84], [7.487, 3.867, 24.202], [3.39, 9.12, 24.625], [6.194, 9.118, 24.57], [4.826, 9.119, 23.096], [7.898, 10.63, 19.509], [10.078, 9.118, 23.107], [3.389, 2.118, 24.625], [2.52, 4.324, 17.29], [3.706, 3.867, 22.808], [4.823, 3.955, 18.993], [7.624, 2.797, 17.236], [2.315, 10.053, 18.569], [3.71, 7.368, 22.816], [8.086, 8.138, 15.089], [4.826, 2.119, 23.095], [7.49, 0.366, 24.202], [0.945, 2.119, 24.584], [10.077, 2.118, 23.108], [2.239, 3.866, 24.206], [6.089, 0.535, 20.428], [3.812, 7.404, 15.352], [8.959, 7.37, 22.811], [6.189, 5.618, 24.573], [2.239, 7.367, 24.206], [6.236, 7.366, 22.614], [0.988, 7.37, 22.622], [4.998, 5.653, 21.078], [3.709, 0.37, 22.809], [2.11, 2.489, 19.596], [9.997, 1.67, 16.925], [2.244, 0.367, 24.207], [8.062, 7.715, 19.874], [1.144, 7.463, 20.546], [5.014, 2.109, 21.065], [9.739, 3.811, 19.166], [2.314, 9.005, 20.816], [0.942, 5.622, 24.574], [10.436, 0.222, 18.838], [8.632, 5.62, 24.625], [4.823, 5.617, 23.098], [6.146, 7.216, 20.401], [6.193, 2.12, 24.569], [10.295, 9.181, 20.925], [10.47, 7.593, 18.95], [9.065, 5.9, 19.071], [8.313, 6.434, 17.381], [8.962, 0.367, 22.816], [0.988, 0.366, 22.626], [6.237, 0.366, 22.616], [8.81, 2.301, 15.362], [10.073, 5.62, 23.101], [4.52, 0.816, 18.874], [9.45, 4.052, 15.023], [2.41, 7.552, 15.857], [6.875, 2.821, 14.954], [7.493, 9.163, 17.278], [8.344, 9.347, 15.983], [1.678, 2.029, 12.85], [5.097, 2.636, 16.697], [3.682, 10.441, 17.873], [9.795, 9.265, 16.66], [1.934, 8.97, 16.15], [1.142, 0.642, 14.87], [9.755, 1.654, 13.597], [6.264, 4.85, 16.334], [0.635, 1.057, 13.527], [1.92, 5.577, 19.413], [6.389, 3.348, 16.323], [7.435, 1.165, 11.228], [1.352, 6.8, 15.085], [4.485, 9.396, 17.23], [9.62, 6.186, 15.477], [0.328, 5.494, 17.473], [8.161, 10.674, 15.314], [10.407, 5.671, 20.962], [1.79, 5.535, 17.861], [5.891, 7.239, 16.645]]}, "notes_on_the_results": {"known_limit": "Where our DFT code holds a lanthanide's 4f shell in the core, it uses pslibrary's PAW files with an added f projector. That projector was set by agreement with VASP, so a repeat in VASP isn't wholly independent. "}, "run_times": ["melt and quench of 2 cells with the learned potential PET-MAD, 64 runs (170 atoms): 2,153 to 7,219 s each on 4 vCPUs (AMD EPYC, Intel Xeon).", "r²SCAN relaxation in our DFT code, 128 runs (170 atoms): 154 to 1,458 s each on 16 vCPUs (AMD EPYC, Intel Xeon).", "HSE06 single point in our DFT code, 4 runs (170 atoms): 589 to 889 s each on 16 vCPUs (AMD EPYC, Intel Xeon)."]}